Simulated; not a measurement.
{"material": "amorphous SiO₂/largely crystalline HfO₂ with an oxide layer of 50% Nb and 50% Tl", "family": "dipole layers between amorphous silica and largely crystalline hafnia", "design": {"dopant": "Nb", "codopant": "Tl", "share": 50}, "added_cations_1e14_per_cm2": {"Nb": 3.63, "Tl": 3.63}, "method": "Learned potentials made this structure. NEP89 quenched the two films, and PET-MAD relaxed them, and then, with every mass set to 25 u, melted the middle of the stack at 5000 K, held it at 3200 K for 4.5 ps, cooled it to 1400 K in 9 ps and then to 100 K, and relaxed it. r²SCAN at 500 eV (PAW, Γ point, dipole correction) then relaxed it for up to 12 steps, towards 0.12 eV/Å. Atoms tagged 0 stayed where the potentials put them, and those tagged 2 moved as one body. The undoped stacks' and crystalline oxides' values were calculated beforehand in the DFT code, with the same PAW files. A threshold shift is the vacuum step of a blank, which is the same stack with a layer of HfO₂, less this stack's.", "check_against_measurements": "This method missed its check: for six elements, differences between mean shifts were 0.32 V off, where 0.25 was allowed and predicting no change gives 0.44. That supports a large change's direction, and not its size. The other quantities are unchecked. No measured shift was compared for Nb. No measured shift was compared for Tl.", "limits": "There is no silicon channel, gate metal or fixed charge, and the layer was put at the interface by hand. The potentials have no explicit long-range electrostatics. PET-MAD's energies favour large dipoles more than r²SCAN's do, so it probably exaggerates differences between layers. The slab's free faces can set its gap. The melt's height is fixed by an assumed volume for each oxide, which the added thickness mostly repeats.", "note": "This is one small glass. Its step scatters from glass to glass by 0.6 to 1.2 V, depending on the layer, so only the mean of many is a prediction. A state's shares are as the DFT code divides it among the atoms, and another division would give other shares.", "zero_of_the_shifts": "The blank only adds HfO₂ to HfO₂, which should shift nothing, yet its vacuum step lies 0.26 ± 0.05 V from that of the stack with no layer, for an unknown cause. So the zero of these shifts is unsure by about that much, and those from the blank were mostly more negative than the measured ones.", "threshold_shift_of_all_cells_V": {"mean": -0.577, "standard_error": 0.077, "cells": 125, "mean_from_the_stack_with_no_layer": -0.313}, "r2SCAN": {"vacuum_step_hafnia_less_silica_eV": -1.141, "slab_gap_eV": 2.172, "highest_filled_state_shares": {"O": 0.62, "Si": 0.0, "Hf": 0.03, "Nb": 0.01, "Tl": 0.34}, "lowest_empty_state_shares": {"O": 0.32, "Si": 0.0, "Hf": 0.03, "Nb": 0.63, "Tl": 0.01}, "threshold_shift_V": -0.562, "largest_force_left_eV_per_angstrom": 2.759, "dopants": {"Nb": {"effective_coordination_number": 4.86, "oxygen_bond_angstrom": 1.947, "share_of_its_oxygens_on_Si": 0.15, "share_of_its_oxygens_on_Hf": 0.75}, "Tl": {"effective_coordination_number": 3.39, "oxygen_bond_angstrom": 2.584, "share_of_its_oxygens_on_Si": 0.36, "share_of_its_oxygens_on_Hf": 0.57}}, "Si_O_Si_bridges": 46, "oxygens_on_one_Si": 4, "O_O_bonds": 0}, "structure_from_the_learned_potentials": {"cell_angstrom": [10.5, 10.5, 29.0], "elements": "O O O O O Si Si Si Si O Si Si O O O O O O O O Si Si O O Si Si O O O O Si O O Si Si O O Si O O Si Si Si Si O Si O O O O O O Si Si O O O Si O O O O O Si O O O O O Si O O Hf O Hf Hf Hf Hf O O O O O O O O O O O Hf O O O O O O O O O O O O O O Hf Hf Hf O O O O O Hf Hf Hf O O O O O Hf Hf Hf Hf Hf Hf O Hf O Hf Hf O O O O O Hf Hf O O Hf O O O O O O Nb Nb O O O Nb O O Nb Tl Tl O O Tl O O Tl", "tags": "01101001111001001110010101100011110000111111101110000111000000000011100122111121112121122122212112121221121221212121121212212222112211112122211211111111111111111111", "positions_angstrom": [[1.5, 6.109, 8.426], [9.805, 2.381, 11.736], [6.805, 2.924, 16.312], [9.453, 1.032, 5.099], [9.93, 7.736, 12.417], [4.208, 8.184, 6.104], [9.647, 2.476, 5.894], [9.39, 6.527, 11.494], [0.546, 8.89, 12.561], [3.529, 9.516, 10.21], [7.468, 4.075, 9.367], [3.072, 6.487, 8.292], [7.533, 4.379, 7.795], [10.107, 5.126, 11.888], [8.498, 3.562, 5.48], [2.8, 2.696, 7.418], [2.321, 1.529, 9.766], [1.174, 3.672, 10.449], [5.679, 7.624, 11.269], [9.347, 2.106, 7.457], [7.524, 4.675, 6.209], [10.16, 3.822, 10.943], [7.769, 8.031, 7.538], [3.73, 3.319, 11.179], [6.704, 9.218, 7.567], [0.328, 7.177, 8.75], [7.848, 6.343, 11.878], [3.265, 4.152, 5.334], [8.193, 6.123, 5.824], [9.105, 8.671, 5.298], [2.287, 2.603, 11.01], [5.98, 2.634, 12.344], [9.359, 0.62, 9.609], [6.546, 1.702, 11.176], [9.963, 10.041, 5.61], [0.976, 9.902, 5.091], [5.645, 8.907, 6.382], [2.952, 1.328, 8.282], [5.497, 0.498, 10.894], [1.751, 1.995, 12.424], [6.311, 6.185, 11.289], [2.5, 8.3, 10.294], [9.365, 0.84, 11.218], [4.726, 3.724, 12.446], [9.741, 6.816, 9.913], [2.338, 2.895, 5.861], [7.828, 0.822, 11.701], [3.314, 6.947, 9.853], [6.581, 5.294, 9.93], [3.351, 7.867, 7.457], [0.69, 3.065, 5.729], [9.98, 10.101, 7.232], [4.397, 5.188, 5.972], [4.872, 10.178, 9.654], [5.907, 9.161, 8.97], [5.441, 5.184, 12.242], [5.934, 4.643, 5.769], [2.359, 10.478, 5.706], [3.961, 5.355, 7.54], [3.424, 9.337, 5.284], [2.252, 0.192, 7.338], [2.692, 1.472, 5.111], [4.458, 0.77, 8.546], [8.807, 7.499, 6.431], [10.143, 7.243, 7.294], [4.354, 6.725, 5.357], [1.173, 8.457, 9.329], [9.03, 4.02, 9.823], [6.884, 2.612, 9.851], [9.003, 0.622, 8.014], [7.481, 0.161, 7.584], [1.895, 8.392, 11.802], [4.016, 4.958, 23.48], [5.166, 3.207, 23.905], [8.163, 4.929, 19.788], [8.348, 8.374, 19.849], [0.35, 6.567, 18.488], [8.086, 1.484, 16.436], [10.416, 3.217, 23.909], [4.038, 2.934, 16.382], [6.91, 6.68, 20.211], [7.134, 8.378, 18.294], [2.724, 3.215, 23.856], [9.668, 4.851, 18.217], [5.487, 4.958, 22.091], [6.976, 3.143, 20.343], [1.606, 10.35, 20.23], [5.486, 8.46, 22.089], [10.413, 10.216, 23.904], [5.847, 10.079, 18.421], [7.971, 10.214, 23.855], [8.013, 8.464, 21.897], [5.488, 1.462, 22.086], [1.662, 4.849, 18.268], [2.722, 10.212, 23.852], [9.59, 1.621, 18.017], [1.634, 3.145, 20.24], [2.766, 1.467, 21.897], [0.885, 7.252, 16.536], [2.764, 8.466, 21.892], [7.011, 1.587, 18.436], [5.164, 10.21, 23.902], [5.161, 6.708, 23.904], [9.4, 6.592, 19.982], [5.698, 6.671, 18.256], [1.352, 10.217, 22.379], [3.17, 1.392, 19.837], [8.015, 4.963, 21.9], [10.412, 6.713, 23.905], [4.152, 6.699, 19.88], [7.97, 6.717, 23.855], [3.1, 10.123, 15.869], [6.605, 3.211, 22.379], [0.339, 10.268, 18.614], [1.355, 3.217, 22.381], [4.227, 10.2, 20.066], [6.838, 4.82, 18.319], [8.016, 1.466, 21.898], [9.928, 8.473, 18.521], [7.974, 3.214, 23.856], [3.14, 4.955, 19.674], [4.014, 8.46, 23.478], [9.265, 8.463, 23.483], [5.472, 3.277, 17.892], [6.601, 6.71, 22.38], [9.268, 4.963, 23.484], [2.72, 6.715, 23.848], [4.02, 1.46, 23.48], [1.628, 6.808, 20.057], [0.388, 3.263, 18.66], [6.603, 10.212, 22.379], [0.236, 8.466, 22.093], [4.203, 3.142, 19.686], [6.022, 6.691, 16.338], [4.432, 1.121, 18.014], [1.617, 1.92, 15.37], [9.268, 1.466, 23.484], [3.157, 8.488, 19.7], [0.238, 1.469, 22.093], [2.765, 4.96, 21.895], [1.35, 6.714, 22.376], [9.324, 10.433, 19.997], [1.819, 1.58, 18.125], [0.236, 4.964, 22.091], [6.919, 10.416, 16.57], [9.436, 3.12, 20.085], [4.373, 5.027, 17.999], [8.216, 1.581, 19.874], [0.425, 2.315, 13.914], [10.333, 10.286, 11.996], [0.19, 10.118, 16.52], [0.993, 9.036, 14.115], [3.009, 1.424, 16.52], [4.009, 3.702, 13.836], [9.3, 1.68, 14.795], [1.458, 8.942, 15.998], [5.55, 9.019, 13.044], [3.27, 5.445, 15.147], [0.354, 3.997, 14.164], [1.96, 9.004, 18.094], [7.849, 8.192, 15.771], [4.597, 8.509, 18.184], [6.891, 10.227, 20.208], [7.079, 4.952, 14.829]]}, "structure_after_r2SCAN": {"cell_angstrom": [10.5, 10.5, 29.0], "elements": "O O O O O Si Si Si Si O Si Si O O O O O O O O Si Si O O Si Si O O O O Si O O Si Si O O Si O O Si Si Si Si O Si O O O O O O Si Si O O O Si O O O O O Si O O O O O Si O O Hf O Hf Hf Hf Hf O O O O O O O O O O O Hf O O O O O O O O O O O O O O Hf Hf Hf O O O O O Hf Hf Hf O O O O O Hf Hf Hf Hf Hf Hf O Hf O Hf Hf O O O O O Hf Hf O O Hf O O O O O O Nb Nb O O O Nb O O Nb Tl Tl O O Tl O O Tl", "tags": "01101001111001001110010101100011110000111111101110000111000000000011100122111121112121122122212112121221121221212121121212212222112211112122211211111111111111111111", "positions_angstrom": [[1.5, 6.109, 8.426], [9.971, 2.425, 11.336], [8.209, 3.09, 15.936], [9.453, 1.032, 5.099], [10.096, 7.799, 12.491], [4.208, 8.184, 6.104], [9.647, 2.476, 5.894], [9.517, 6.639, 11.506], [0.741, 8.968, 12.489], [3.632, 9.546, 10.247], [7.61, 4.146, 9.372], [3.072, 6.487, 8.292], [7.533, 4.379, 7.795], [10.178, 5.181, 11.773], [8.498, 3.562, 5.48], [2.8, 2.696, 7.418], [2.369, 1.592, 9.773], [1.338, 3.859, 10.312], [5.608, 7.516, 11.468], [9.347, 2.106, 7.457], [7.524, 4.675, 6.209], [10.303, 3.913, 10.777], [7.769, 8.031, 7.538], [3.899, 3.459, 11.025], [6.704, 9.218, 7.567], [0.389, 7.254, 8.721], [7.964, 6.527, 11.918], [3.265, 4.152, 5.334], [8.193, 6.123, 5.824], [9.105, 8.671, 5.298], [2.422, 2.784, 10.896], [5.948, 2.51, 12.395], [9.315, 0.524, 9.592], [6.707, 1.712, 11.225], [9.963, 10.041, 5.61], [0.976, 9.902, 5.091], [5.645, 8.907, 6.382], [2.952, 1.328, 8.282], [5.721, 0.504, 10.813], [2.026, 2.285, 12.394], [6.418, 6.165, 11.401], [2.605, 8.324, 10.2], [9.502, 0.893, 11.169], [4.79, 3.654, 12.388], [9.84, 7.0, 9.943], [2.338, 2.895, 5.861], [7.998, 0.888, 11.833], [3.395, 6.941, 9.825], [6.725, 5.338, 10.022], [3.351, 7.867, 7.457], [0.69, 3.065, 5.729], [9.98, 10.101, 7.232], [4.397, 5.188, 5.972], [4.951, 10.205, 9.644], [5.923, 9.118, 8.976], [5.672, 5.042, 12.376], [5.934, 4.643, 5.769], [2.359, 10.478, 5.706], [3.961, 5.355, 7.54], [3.424, 9.337, 5.284], [2.252, 0.192, 7.338], [2.692, 1.472, 5.111], [4.458, 0.77, 8.546], [8.807, 7.499, 6.431], [10.143, 7.243, 7.294], [4.354, 6.725, 5.357], [1.316, 8.525, 9.185], [9.207, 4.217, 9.639], [7.094, 2.707, 9.985], [9.003, 0.622, 8.014], [7.481, 0.161, 7.584], [1.956, 8.316, 11.658], [5.503, 5.126, 23.077], [6.653, 3.375, 23.502], [9.634, 5.066, 19.373], [9.766, 8.531, 19.466], [1.742, 6.716, 18.079], [9.446, 1.624, 16.108], [11.903, 3.384, 23.506], [5.4, 3.169, 15.89], [8.362, 6.841, 19.8], [8.526, 8.598, 17.928], [4.211, 3.382, 23.452], [11.067, 5.017, 17.756], [6.974, 5.126, 21.688], [8.45, 3.309, 19.954], [3.082, 10.38, 19.871], [6.972, 8.628, 21.685], [11.9, 10.383, 23.501], [7.238, 10.243, 18.011], [9.458, 10.382, 23.451], [9.5, 8.631, 21.494], [6.974, 1.629, 21.683], [3.081, 5.062, 17.838], [4.208, 10.379, 23.448], [10.848, 1.738, 17.734], [3.09, 3.393, 19.803], [4.252, 1.634, 21.493], [2.163, 7.479, 16.132], [4.25, 8.633, 21.489], [8.275, 1.755, 18.076], [6.65, 10.378, 23.498], [6.648, 6.876, 23.5], [10.84, 6.725, 19.595], [7.11, 6.87, 17.902], [2.838, 10.384, 21.975], [4.595, 1.557, 19.46], [9.501, 5.13, 21.496], [11.899, 6.88, 23.502], [5.575, 6.894, 19.497], [9.456, 6.884, 23.451], [3.867, 10.736, 15.157], [8.092, 3.378, 21.976], [1.696, 10.441, 18.335], [2.842, 3.384, 21.977], [5.677, 10.388, 19.592], [8.231, 4.965, 17.957], [9.503, 1.634, 21.495], [11.351, 8.626, 18.216], [9.46, 3.382, 23.453], [4.533, 5.148, 19.265], [5.501, 8.627, 23.074], [10.751, 8.631, 23.079], [6.878, 3.505, 17.455], [8.088, 6.878, 21.977], [10.754, 5.13, 23.08], [4.207, 6.883, 23.444], [5.506, 1.628, 23.077], [3.074, 6.986, 19.617], [1.863, 3.43, 18.135], [8.089, 10.379, 21.976], [1.722, 8.633, 21.689], [5.638, 3.29, 19.196], [7.488, 6.838, 16.003], [5.661, 1.242, 17.46], [2.542, 2.978, 16.115], [10.755, 1.633, 23.08], [4.531, 8.682, 19.234], [1.724, 1.637, 21.689], [4.252, 5.128, 21.491], [2.837, 6.882, 21.973], [10.751, 10.587, 19.715], [3.158, 1.629, 17.964], [1.722, 5.132, 21.687], [8.21, 10.606, 16.157], [10.897, 3.285, 19.615], [5.759, 5.239, 17.596], [9.613, 1.748, 19.45], [1.839, 3.024, 14.183], [10.489, 10.315, 11.909], [1.21, 10.336, 16.275], [1.49, 9.224, 13.908], [4.273, 1.784, 16.191], [3.859, 3.628, 13.666], [10.762, 2.003, 14.668], [2.467, 9.25, 15.593], [6.402, 8.966, 13.064], [4.679, 5.646, 15.139], [1.041, 4.598, 14.118], [3.341, 9.273, 17.55], [9.146, 8.408, 15.356], [5.969, 8.67, 17.741], [8.33, 10.427, 19.798], [8.842, 5.148, 14.56]]}, "run_times": ["melt and quench of 2 cells with the learned potential PET-MAD, 64 runs (164 atoms): 2,164 to 11,485 s each on 4 vCPUs (AMD EPYC, Intel Xeon).", "r²SCAN relaxation, 126 runs (164 atoms): 118 to 1,470 s each on 16 vCPUs (AMD EPYC, Intel Xeon).", "HSE06 single point, 4 runs (164 atoms): 446 to 1,003 s each on 16 vCPUs (AMD EPYC, Intel Xeon)."]}